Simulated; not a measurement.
{"formula": "LaPdAgIn", "space_group": "R3m", "property": "plasma frequency and Fermi velocity", "method": {"name": "r²SCAN", "program": "The DFT code and BoltzTraP2 26.3.1", "known_error": "In our tests on 28 metals, its plasma frequencies missed the measured ones by 13% in the median and were mostly too high, most of all in the magnets Fe and FeSn, at 1.7 and 2.6 times the measured."}, "notes": ["BoltzTraP2 interpolated the bands from 264 irreducible k-points. The sums over the Fermi surface are at 300 K, without spin–orbit coupling. The plasma frequency is Drude's, unscreened. All electrons are taken to have one mean free path λ, which isn't calculated. Correlations that make electrons heavier are left out."], "structure": {"cell": {"a": 4.781, "c": 14.246}, "sites": [["La", "3a", 0, 0, 0], ["Pd", "3a", 0, 0, 0.2005], ["Ag", "3a", 0, 0, 0.7808], ["In", "3a", 0, 0, 0.5268]], "relaxed_in": "r²SCAN", "starting_structure": "a calculated one from the Alexandria database"}, "values": {"plasma_frequency_eV": 4.4, "rms_fermi_velocity_1e5_m_per_s": 4.08, "resistivity_times_mean_free_path_1e-16_ohm_m2": 13.3, "lowest_plasma_frequency_eV": 2.48, "highest_plasma_frequency_eV": 5.1, "resistivity_times_mean_free_path_along_best_axis_1e-16_ohm_m2": 10.9, "resistivity_times_mean_free_path_along_worst_axis_1e-16_ohm_m2": 23.6}, "ground_state": {"method": "r²SCAN", "program": "dft", "energy_above_hull_meV_per_atom": 72, "magnetic_order": "none"}, "notes_on_the_results": {"notes": ["The plasma frequency is 5.10 eV in the ab plane and 2.48 along c, with a root mean square of 4.40. On their own k-mesh, these sums have 1.05 states per eV and atom at the Fermi level.", "The resistivity times λ is 10.9 × 10⁻¹⁶ Ω m² in the ab plane and 23.6 along c, with a harmonic mean of 13.3."]}, "run_times": {"this_property": ["r²SCAN single point with band energies, 3 runs (4 atoms, 448 k-points): from 13 s (bands at 94 k-points) to 27 s (bands at 320 k-points) on 4 vCPUs, summing to 63 s.", "BoltzTraP2, band interpolation and Boltzmann transport, 2 runs (4 atoms, 3 bands): 8 s (94 irreducible k-points) and 8 s (264 irreducible k-points) on 4 vCPUs (AMD EPYC).", "Together these used 5.3 vCPU-minutes."]}}